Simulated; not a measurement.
{"formula": "NbPd9Ga2", "space_group": "P4/mmm", "property": "optical response and colour of a metal", "method": {"name": "r²SCAN", "program": "dft", "known_error": "In our tests on 21 metals, its reflectance near 633 nm missed the measured one by 4 percentage points in the median, but by 19 to 28 in copper, TiN and AuAl₂, and in an earlier test by 38 in VN."}, "notes": ["The spectrum is that of independent particles, without local fields or spin–orbit coupling. The free electrons' damping isn't calculated, but taken as 0.1 eV. The transitions between bands are smeared by 0.1 eV, and their lifetimes, which would smooth peaks and dips, are left out.", "A reflectance is a flat surface's at normal incidence, and the colour is that of its mirror reflection in daylight. They and ε are means over polarisations. The film is free-standing and has that mean ε, and the sunlight is AM1.5G. The sphere is far smaller than the wavelength, and a value for a range is a mean over photon energy.", "The lowest plasmon is taken as the first energy at which ε₁ rises through zero with an ε₂ under 2, or under 5 if that zero is sharp."], "values": {"unscreened_plasma_energy_of_free_electrons_eV": 2.9, "least_unscreened_plasma_energy_over_polarisations_eV": 2.38, "polarisation_of_plasmon_and_onset": "across c", "lowest_plasmon_eV": null, "interband_onset_eV": null, "reflectance_percent": {"450 nm": 60, "550 nm": 65, "633 nm": 65, "650 nm": 65}, "permittivity_at_633_nm": {"ε1": -1.4, "ε2": 41}, "interband_ε2": {"0.5 eV": 30, "0.75 eV": 35, "1 eV": 45, "1.25 eV": 42, "1.5 eV": 42, "2 eV": 39, "3 eV": 18, "5 eV": 6.4}, "plasmonic_quality_−ε1/ε2_at_633_nm": 0.03, "colour_CIELAB": {"L*": 84, "a*": -1, "b*": 3, "C*": 3}, "sunlight_absorbed_by_an_opaque_piece_percent": 38, "daylight_through_a_10_nm_film_percent": 13, "width_of_hyperbolic_range_eV": 0.0, "absorption_of_a_small_sphere_in_water_um2_per_um3": {"400 to 700 nm": 11, "700 to 1350 nm": 2.8}, "mean_interband_ε2_from_800_to_2500_nm": 40}, "structure": {"cell": {"a": 3.911, "c": 11.671}, "sites": [["Nb", "1a", 0, 0, 0], ["Pd", "1c", 0.5, 0.5, 0], ["Pd", "2e", 0, 0.5, 0.5], ["Pd", "2h", 0.5, 0.5, 0.3329], ["Pd", "4i", 0, 0.5, 0.1654], ["Ga", "2g", 0, 0, 0.3418]], "relaxed_in": "r²SCAN", "starting_structure": "a calculated one from the Alexandria database"}, "ground_state": {"method": "r²SCAN", "program": "dft", "energy_above_hull_meV_per_atom": 8, "magnetic_order": "none"}, "notes_on_the_results": {"notes": ["The free electrons' plasma energy is 2.90 eV (3.1 across c and 2.4 along c). The plasmon is given for light polarised across c, where the crystal conducts best. That polarisation's ε₁ first rises through zero at 0.42 eV, but with an ε₂ of 44 that is too damped to count as a plasmon. That polarisation has no plasmon up to 24 eV.", "Up to 8 eV, the mean ε₂ of the transitions between bands has a local peak of 44 at 1.0 eV. For light polarised across c, the ε₂ of the transitions between bands is already over 1 at 0.3 eV, the lowest energy that is looked at, so no onset is given.", "At 633 nm, by axis, ε is −3.8 + 41i across c and 3.4 + 40i along c. Depending on the polarisation, it reflects 66% across c and 63% along c, a contrast of 3 points.", "The absorption of a small sphere of it in water has no strong, clear peak between 0.5 and 5 eV, but rises to 83 μm² per μm³ by 5 eV. The sphere's plasmon needs ε₁ near −3.5 and a small ε₂.", "From 1.89 eV to 2.01 eV, ε₁ is negative for one polarisation and positive for another, and that is the widest of several such stretches. But to count as hyperbolic it has to be larger in size than ε₂ in both, and no such range is 0.05 eV wide. Within that stretch it comes nearest at 1.95 eV, where ε is −3.4 + 41i across c and 3.8 + 40i along c."]}, "run_times": {"this_property": ["r²SCAN single point with independent-particle optics (12 atoms, 324 k-points, 162-point k-mesh for the optics, 207 bands, k·p interpolation between the k-points): 2.3 min on 4 vCPUs (AMD EPYC)."]}}